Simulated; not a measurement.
{"formula": "Be2B", "space_group": "Fm-3m", "property": "the elastic constants, and the bulk, shear and Young's moduli", "method": {"name": "small strains, starting from the crystal as relaxed in SCAN", "program": "VASP 6.6.1", "run_in": "SCAN", "as_run": ["VASP strained the relaxed crystal, in SCAN."], "in_general": "The cell is strained slightly along each independent direction, its atoms are relaxed, and the elastic constants are read from the stresses, in the ground state's own method and magnetic order. The moduli are Hill's means for a dense polycrystal at 0 K. They say how a perfect crystal gives at first, and nothing of when it yields or breaks. Our DFT code, VASP or ABINIT gives the forces and stresses, and our own scripts fit the constants to them. Outside our DFT code they also relax the atoms, and they correct VASP's stress for its cutoff."}, "notes": ["VASP strained the relaxed crystal, in SCAN."], "structure": {"cell": {"a": 4.565}, "sites": [["Be", "8c", 0.25, 0.25, 0.25], ["B", "4a", 0, 0, 0]], "relaxed_in": "SCAN", "starting_structure": "a measured one from the Crystallography Open Database"}, "values": {"bulk_modulus_in_GPa": 150, "shear_modulus_in_GPa": 117, "Young's_modulus_in_GPa": 278}, "notes_on_the_results": {"notes": ["Elastic constants in GPa (atoms relaxed under strains of about 2%): C₁₁ = 268, C₁₂ = 91.6, C₄₄ = 141.", "A polycrystal, by Hill's mean: bulk modulus 150 GPa, shear modulus 117 GPa, Young's modulus 278 GPa, Poisson's ratio 0.19."]}, "run_times": {"this_calculation": ["The learned potential PET-OMat, finite-difference Hessian to precondition DFT's relaxation, 2 runs (3 atoms): 13 to 15 s each on 4 vCPUs (AMD EPYC).", "VASP, SCAN relaxation in a fixed cell for the elastic constants, 2 runs (3 atoms, 23×23×23 k-mesh, 3 steps): 1.8 to 2.6 min each on 16 vCPUs (AMD EPYC).", "Together these used 72 vCPU-minutes."]}}